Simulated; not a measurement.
{"formula": "Mo2C", "space_group": "Pbcn", "property": "Raman spectrum", "method": {"name": "harmonic modes at Γ, from force constants by perturbation theory in r²SCAN", "program": "The DFT code, with our own scripts for the modes and their symmetries", "known_error": "In our tests on 8 metals, half of 23 measured Raman lines were met within 2.1%, but three were 13 to 15% off."}, "notes": ["The lines' areas aren't calculated.", "The k-points can move a metal's low modes far: in our tests a denser mesh raised one by half in one metal, and made a large imaginary one real in another."], "caution": "Some of these results are doubtful; see the notes after them.", "values": {"lines_allowed_by_symmetry": 18, "strongest_line_cm-1": null, "strongest_line_percent_of_area": null, "strongest_line_efficiency_1e-9_per_cm_per_sr": null, "total_efficiency_1e-9_per_cm_per_sr": null, "lines": [{"frequency_cm-1": 135, "symmetry": "Ag", "kinetic_energy_and_motion": "Mo 100%"}, {"frequency_cm-1": 138, "symmetry": "B1g", "kinetic_energy_and_motion": "Mo 98%"}, {"frequency_cm-1": 141, "symmetry": "B3g", "kinetic_energy_and_motion": "Mo 100%"}, {"frequency_cm-1": 164, "symmetry": "B3g", "kinetic_energy_and_motion": "Mo 94%"}, {"frequency_cm-1": 177, "symmetry": "B2g", "kinetic_energy_and_motion": "Mo 100%"}, {"frequency_cm-1": 181, "symmetry": "Ag", "kinetic_energy_and_motion": "Mo 99%"}, {"frequency_cm-1": 188, "symmetry": "B2g", "kinetic_energy_and_motion": "Mo 98%"}, {"frequency_cm-1": 192, "symmetry": "B1g", "kinetic_energy_and_motion": "Mo 95%"}, {"frequency_cm-1": 207, "symmetry": "B3g", "kinetic_energy_and_motion": "Mo 99%"}, {"frequency_cm-1": 217, "symmetry": "B1g", "kinetic_energy_and_motion": "Mo 95%"}, {"frequency_cm-1": 237, "symmetry": "Ag", "kinetic_energy_and_motion": "Mo 94%"}, {"frequency_cm-1": 315, "symmetry": "B2g", "kinetic_energy_and_motion": "Mo 100%"}, {"frequency_cm-1": 591, "symmetry": "B1g", "kinetic_energy_and_motion": "C 93%; stretches Mo–C"}, {"frequency_cm-1": 592, "symmetry": "B3g", "kinetic_energy_and_motion": "C 94%; stretches Mo–C"}, {"frequency_cm-1": 635, "symmetry": "Ag", "kinetic_energy_and_motion": "C 93%; stretches Mo–C"}, {"frequency_cm-1": 657, "symmetry": "B1g", "kinetic_energy_and_motion": "C 95%; stretches Mo–C"}, {"frequency_cm-1": 671, "symmetry": "B2g", "kinetic_energy_and_motion": "C 98%; stretches Mo–C"}, {"frequency_cm-1": 694, "symmetry": "B3g", "kinetic_energy_and_motion": "C 99%; stretches Mo–C"}], "optical_modes_by_where_symmetry_allows_them": {"Raman": "4Ag + 5B1g + 4B2g + 5B3g", "infrared": "4B1u + 3B2u + 4B3u", "neither Raman nor infrared": "4Au"}}, "structure": {"cell": {"a": 4.721, "b": 6.053, "c": 5.211}, "sites": [["Mo", "8d", 0.2456, 0.1223, 0.0797], ["C", "4c", 0, 0.3778, 0.25]], "relaxed_in": "r²SCAN", "starting_structure": "a calculated one from the Materials Project"}, "ground_state": {"method": "r²SCAN", "program": "dft", "energy_above_hull_meV_per_atom": 0, "magnetic_order": "none"}, "notes_on_the_results": {"notes": ["In r²SCAN the crystal has no gap, so any laser would be in resonance.", "A separate calculation of its harmonic spectrum, by frozen waves, found no imaginary mode at its own wavevectors."]}, "run_times": {"this_property": ["r²SCAN DFPT Γ-point phonons with their ground state (12 atoms, 588 k-points): 11 min on 16 vCPUs (AMD EPYC)."]}}